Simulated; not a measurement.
{"formula": "MgHg3Te4", "space_group": "P-43m", "property": "self-trapping of a carrier as a small polaron", "of": {"carrier": "hole"}, "method": {"name": "r²SCAN+rVV10 supercell at one k-point, searched from several distortions in PBEsol, with the carrier's self-interaction avoided by taking its energy from an orbital of the distorted, neutral cell and its forces from a run with a twentieth of it", "program": "VASP 6.6.1, with our DFT code for the permittivities", "known_error": "In 34 cases in oxides and halides, of which only three were free holes, it agreed with measurement on whether a carrier traps itself."}, "notes": ["The values leave out spin–orbit coupling.", "The remaining notes are on the crystal's structure and ground state.", "The ground state's two gaps alone don't show whether spin–orbit coupling has inverted the bands.", "With spin–orbit coupling a gap in r²SCAN+rVV10 is usually too narrow, unless the bands are inverted, so it needn't be nearer the real one than the gap without."], "caution": "Some of these results are doubtful; see the notes after them.", "values": {"trapping_energy_eV": 0.0}, "structure": {"cell": {"a": 6.504}, "sites": [["Mg", "1a", 0, 0, 0], ["Hg", "3c", 0, 0.5, 0.5], ["Te", "4e", 0.2473, 0.2473, 0.2473]], "relaxed_in": "r²SCAN+rVV10", "starting_structure": "a calculated one, made by putting other elements into a structure from the Materials Project or the Crystallography Open Database and relaxing it with the learned potential PET-OMat"}, "ground_state": {"method": "r²SCAN+rVV10", "program": "our DFT code", "energy_above_hull_meV_per_atom": 13, "magnetic_order": "none"}, "notes_on_the_results": {"notes": ["The supercell has 48 atoms, and its images lie 11.3 Å apart. In that cell, at one mean-value k-point, away from Γ, VASP relaxed four starting distortions with PBEsol, in which none bound the hole, and then the likeliest of them with r²SCAN+rVV10. In r²SCAN+rVV10, at that k-point, the undistorted cell's highest filled orbital is 74% on Te and 25% on Hg, counting only what lies within spheres about the atoms.", "No self-trapped hole was found. From the likeliest starting structure it spread too far to count as localised in both functionals, even when the forces that it exerts on the atoms were artificially increased. So the trapping energy is given as 0. A large polaron, wider than the cell, isn't ruled out.", "A starting distortion around a single atom was calculated for Te and Hg, and for no other element. The valence-band top is mixed with Hg's 5d levels, which r²SCAN+rVV10 puts too high. That favours a free hole, so a hole that would trap itself may have been missed.", "Another form of this crystal is 1 meV per atom lower, so this one may be unstable to a distortion that this supercell can't hold.", "The remaining notes are on the crystal's structure and ground state.", "In r²SCAN+rVV10, a gap as narrow as this crystal's is often half the real one, or less."]}, "run_times": {"this_property": ["Our DFT code, r²SCAN single point, 2 runs (8 atoms): 5 s (32 k-points) and 10 s (128 k-points) on 4 vCPUs (Intel Xeon 6975P-C).", "Our DFT code, r²SCAN single point with band energies, 2 runs (8 atoms, 5×5×5 k-mesh): 12 s (bands at 8 k-points) and 26 s (bands at 36 k-points) on 4 vCPUs (Intel Xeon).", "Our DFT code, r²SCAN DFPT permittivity and Born charges with their ground state (8 atoms, 32 k-points): 5.0 min on 4 vCPUs (Intel Xeon 6975P-C).", "Our DFT code, r²SCAN DFPT Γ-point phonons with their ground state (8 atoms, 32 k-points): 13 min on 4 vCPUs (Intel Xeon 6975P-C)."]}}